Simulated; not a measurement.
{"guest": "N", "face": "Al₃Ti(110)", "about": "N on the face and between the atoms under it. That bears on whether it gathers at the face of a growing film of Al3Ti, or is buried in it. The face was cut from the crystal with a = 3.83, c = 8.61 Å, with Al outermost.", "coverage": "4 N atoms in the cell, or 5.7 on each nm². One goes under the face while the others stay on their sites.", "method": "Plane-wave PAW DFT in VASP 6.6.1, with its usual datasets at 450 eV. rev-vdW-DF2 made the structures, from the proposals of the learned potential PET-MAD. RPBE, BEEF-vdW and r²SCAN+rVV10 are single points on those, with all lengths scaled to each one's own lattice. The face is an ideal one, in a small cell with no other defect, and energies are electronic unless they say otherwise. The slab is Al42Ti12, 10.8 Å thick with its lowest 18 atoms held, in a cell of 0.70 nm² by 24.3 Å. Its k-mesh is 3×3 for structures and 4×4 shifted for energies, which are extrapolated from a Gaussian smearing of 0.2 eV, and have a dipole correction. The slab's runs have no spin, and each state was tested for a magnet from one start in rev-vdW-DF2. Against rev-vdW-DF2's, lengths are +1.0% in RPBE, +0.1% in BEEF-vdW, -0.4% in r²SCAN+rVV10. A depth is measured from the surface that a ball of radius 4 Å traces as it rolls over the film's nuclei. An atom is on the face where that is negative, shallow down to 2.15 Å, and deep from there to 5 Å.", "search": "PET-MAD relaxed 64 layers on the lone atom's sites, and DFT 3 of them. The layer is the lowest whose atoms all stay apart and on the face. It was then lowered by 1 move of a single atom to a better site on the face. The atom that goes under is PET-MAD's most weakly bound, among those whose removal moves no other by over 0.9 Å, if there are any. PET-MAD relaxed 480 starts of that atom, on the face and under it, and found 76 minima that leave the other atoms on their sites. DFT relaxed the lowest few of each zone, and also started in up to three shallow holes where PET-MAD has no minimum. A zone's state is the lowest that ended there. Any structure in which whole planes of the film had slid was set aside, even if lower, since these values are for the unfaulted film. PET-MAD then tried 96 bands between near minima, and 48 pushes of the atom. A top is the highest saddle that DFT converged on the lowest route that was found between two states, and was followed down on both sides. A route may begin at any site on the face whose depth is less than −0.8 Å, since moves along the face are taken to be easier. A lower state or route may exist, and a hop this near the face needn't have the bulk's barrier. Last, as a test, each buried state with a film atom over 0.6 Å off its clean site was shaken at random, by about 0.08 Å an atom, and relaxed again. One such shake can miss an unstable state.", "known_errors": ["Our check against measurements, mostly quoted ones, had only lone atoms in pure metals, with no halogen and only two on a lattice site. It added the interstitials' zero-point energies. For the deepest H's energy against the enthalpy of solution in the bulk, in 14 cases (H), rev-vdW-DF2 was off by a mean 0.11 eV (24% of their mean size), and by 21% in the changes between them, which met our mark. The first figure is 42% in RPBE, 52% in BEEF-vdW and 23% in r²SCAN+rVV10. For the face's state against the deepest, beside the enthalpy of segregation, in 15 cases (C, S, Si and H), rev-vdW-DF2 was off by a mean 0.29 eV (23% of their mean size), and by 56% in the changes between them, which missed our mark. The first figure is 25% in RPBE, 25% in BEEF-vdW and 30% in r²SCAN+rVV10. Those on a lattice site were off by 0.70 eV (50%) and 0.75 eV (79%), against measurements that we had marked beforehand as weak.", "For the barriers against measured ones, most of which are of diffusion in the bulk and were set beside the inner hop's, in 15 cases (C, H, N and O), rev-vdW-DF2 was off by a mean 0.24 eV (18% of their mean size), and by 34% in the changes between them, which missed our mark. The first figure is 17% in RPBE, 19% in BEEF-vdW and 19% in r²SCAN+rVV10.", "In random samples, the differences between a case's states and tops moved by a mean 0.01 eV (1% of their mean size) and at most 0.10 eV, in 174 cases, with two more k-points each way in rev-vdW-DF2. Lone atoms' formation energies then moved by a mean 0.01 eV (1% of their mean size) and at most 0.14 eV, in 171 cases. The Bader charges' grid wasn't tested.", "Our DFT code, a second code with its own datasets, differed on the energies between states and tops by a mean 0.02 eV (1% of their mean size) and at most 0.14 eV, in 122 cases, and in r²SCAN+rVV10 by a mean 0.02 eV (1% of their mean size) and at most 0.15 eV, in 122 cases. It didn't repeat the formation energies.", "On lattice sites, a larger slab moved those differences in rev-vdW-DF2 by a mean 0.11 eV (13% of their mean size) and at most 0.53 eV, in 18 cases, and the formation energies by a mean 0.09 eV (5% of their mean size) and at most 0.59 eV, in 20 cases.", "Between the atoms, a larger slab moved those differences in rev-vdW-DF2 by a mean 0.08 eV (4% of their mean size) and at most 0.37 eV, in 9 cases, and the formation energies by a mean 0.05 eV (4% of their mean size) and at most 0.20 eV, in 9 cases.", "With three times the starts, on the same potential, 1 of 119 states and 1 of 15 tops were new or over 0.05 eV lower."], "states": {"on the face": {"mean_formation_energy_eV": {"from": "NH3 less 3/2 H2, in the gas", "rev-vdW-DF2": -0.48, "RPBE": 0.02, "BEEF-vdW": -0.3, "r²SCAN+rVV10": -0.36, "range": "0.50 eV, 172% of their mean size", "signs": "too near zero to tell"}, "in_rev-vdW-DF2": {"depth_Å": -0.16, "height_over_the_clean_face's_outermost_atoms_Å": 0.0, "nearest_neighbours_Å": {"Al": [1.89, 1.9, 1.96], "Ti": [2.03]}, "nearest_other_guest_Å": 3.04, "bader_charge_e": -2.19, "largest_move_of_a_film_atom_Å": 0.71, "strain_energy_of_the_film_without_its_guests_on_the_structures_mesh_eV": 2.79, "wavenumbers_cm-1": "386 516 585", "it_and_its_neighbours_Å": "N 0.00 0.00 0.00; Al 1.18 0.61 -1.34; Al 0.59 -1.71 0.59; Al -1.10 1.59 0.30; Ti -1.35 -0.71 -1.35; N 2.81 3.06 0.54; N -2.69 -1.42 0.00; N 2.39 -2.03 0.54"}}, "shallow": {"energy_over_that_on_the_face_eV": {"rev-vdW-DF2": 0.15, "RPBE": 0.15, "BEEF-vdW": 0.15, "r²SCAN+rVV10": 0.13, "range": "0.02 eV, 14% of their mean size", "signs": "agree"}, "in_rev-vdW-DF2": {"depth_Å": 0.43, "height_over_the_clean_face's_outermost_atoms_Å": -0.82, "nearest_neighbours_Å": {"Al": [1.88, 1.9, 1.99], "Ti": [1.89]}, "nearest_other_guest_Å": 2.88, "bader_charge_e": -2.12, "largest_move_of_a_film_atom_Å": 0.74, "strain_energy_of_the_film_without_its_guests_on_the_structures_mesh_eV": 2.47, "wavenumbers_cm-1": "369 509 669", "it_and_its_neighbours_Å": "N 0.00 0.00 -0.82; Al 0.47 -1.25 0.50; Ti -1.77 0.41 -1.35; Al 0.68 1.73 -1.20; Al 0.49 -0.79 -2.58; N -2.75 -3.46 0.54; N -2.99 -0.35 0.05; N 2.28 -1.08 0.57"}}, "deep": {"energy_over_that_on_the_face_eV": {"rev-vdW-DF2": 0.37, "RPBE": 0.43, "BEEF-vdW": 0.5, "r²SCAN+rVV10": 0.43, "range": "0.13 eV, 30% of their mean size", "signs": "agree"}, "in_rev-vdW-DF2": {"depth_Å": 2.41, "height_over_the_clean_face's_outermost_atoms_Å": -2.66, "nearest_neighbours_Å": {"Al": [1.96, 2.0, 2.03], "Ti": [2.0, 2.02]}, "nearest_other_guest_Å": 2.78, "bader_charge_e": -2.25, "largest_move_of_a_film_atom_Å": 0.63, "strain_energy_of_the_film_without_its_guests_on_the_structures_mesh_eV": 1.85, "wavenumbers_cm-1": "300 504 581", "it_and_its_neighbours_Å": "N 0.00 0.00 -2.66; Al 1.35 0.37 -4.02; Ti 1.36 0.40 -1.25; Al -1.08 -1.01 -1.30; Ti -1.12 -0.87 -4.10; Al -0.94 1.79 -2.53; N 0.35 -3.53 0.57; N 0.03 -0.40 0.09; N -3.91 -1.02 0.49"}}}, "barriers": {"rates": "By transition-state theory for one atom, at kT/h over the highest in free energy of the top and the two states, with no tunnelling or count of equivalent paths. Only that atom vibrates, harmonically and as in rev-vdW-DF2, with modes under 50 cm⁻¹ raised to that. At a top it has the two modes across its own motion.", "°C": [200, 300, 400], "from the face to the shallow state": {"route": "PET-MAD's route has 1 saddle. DFT tried the tops of 2 routes.", "inward": {"barrier_eV": {"rev-vdW-DF2": 0.44, "RPBE": 0.4, "BEEF-vdW": 0.42, "r²SCAN+rVV10": 0.49, "range": "0.09 eV, 21% of their mean size"}, "rev-vdW-DF2_zero_point_change_to_the_top_eV": -0.01, "rev-vdW-DF2_prefactor_at_300_°C_per_s": "6.5e+12", "log10_rate_constant_per_s": {"rev-vdW-DF2": [8.2, 9.0, 9.6], "RPBE": [8.7, 9.4, 9.9], "BEEF-vdW": [8.5, 9.3, 9.8], "r²SCAN+rVV10": [7.7, 8.6, 9.2], "range": [1.0, 0.8, 0.7]}}, "outward": {"barrier_eV": {"rev-vdW-DF2": 0.29, "RPBE": 0.25, "BEEF-vdW": 0.26, "r²SCAN+rVV10": 0.36, "range": "0.11 eV, 38% of their mean size"}, "rev-vdW-DF2_zero_point_change_to_the_top_eV": -0.02, "rev-vdW-DF2_prefactor_at_300_°C_per_s": "6.6e+12", "log10_rate_constant_per_s": {"rev-vdW-DF2": [9.8, 10.4, 10.8], "RPBE": [10.4, 10.8, 11.1], "BEEF-vdW": [10.2, 10.7, 11.0], "r²SCAN+rVV10": [9.1, 9.8, 10.3], "range": [1.3, 1.0, 0.8]}}, "top_in_rev-vdW-DF2": {"depth_Å": -0.02, "height_over_the_clean_face's_outermost_atoms_Å": -0.33, "nearest_neighbours_Å": {"Ti": [1.85], "Al": [1.85, 1.86]}, "nearest_other_guest_Å": 2.97, "bader_charge_e": -1.92, "largest_move_of_a_film_atom_Å": 0.71, "strain_energy_of_the_film_without_its_guests_on_the_structures_mesh_eV": 2.54, "wavenumbers_cm-1": "597 687", "it_and_its_neighbours_Å": "N 0.00 0.00 -0.33; Ti -1.57 -0.05 -1.30; Al 0.93 1.26 -1.30; Al 0.56 -1.53 0.56; N 2.57 3.64 0.55; N -2.85 -0.86 0.03; N 2.39 -1.52 0.56"}, "minima_on_its_two_sides_in_rev-vdW-DF2": {"outer": {"is": "on the face", "depth_Å": -0.15, "eV_against_the_top_on_the_structures_mesh": -0.43}, "inner": {"is": "shallow", "depth_Å": 0.44, "eV_against_the_top_on_the_structures_mesh": -0.29}}}, "from the shallow state to the deep state": {"route": "PET-MAD's route has 9 saddles, of which DFT tried the highest 4. DFT tried the tops of 3 routes.", "inward": {"no_single_barrier_or_rate": "In rev-vdW-DF2 on the structures' mesh, the route passes a minimum 0.14 eV under this state, at a depth of -0.2 Å, from which it has to climb 1.23 eV. That minimum would hold the atom, and the top's height wouldn't give the time that this way takes.", "top_over_this_state_eV": {"rev-vdW-DF2": 1.08, "RPBE": 1.11, "BEEF-vdW": 1.15, "r²SCAN+rVV10": 1.27, "range": "0.19 eV, 16% of their mean size"}}, "outward": {"barrier_eV": {"rev-vdW-DF2": 0.87, "RPBE": 0.83, "BEEF-vdW": 0.81, "r²SCAN+rVV10": 0.97, "range": "0.16 eV, 18% of their mean size"}, "rev-vdW-DF2_zero_point_change_to_the_top_eV": -0.02, "rev-vdW-DF2_prefactor_at_300_°C_per_s": "6.4e+12", "log10_rate_constant_per_s": {"rev-vdW-DF2": [3.7, 5.3, 6.5], "RPBE": [4.1, 5.6, 6.7], "BEEF-vdW": [4.4, 5.9, 6.9], "r²SCAN+rVV10": [2.6, 4.4, 5.7], "range": [1.8, 1.5, 1.2]}}, "top_in_rev-vdW-DF2": {"depth_Å": 0.59, "height_over_the_clean_face's_outermost_atoms_Å": -0.82, "nearest_neighbours_Å": {"Ti": [1.86], "Al": [1.92, 1.98, 2.06]}, "nearest_other_guest_Å": 2.77, "bader_charge_e": -2.19, "largest_move_of_a_film_atom_Å": 0.86, "strain_energy_of_the_film_without_its_guests_on_the_structures_mesh_eV": 2.46, "wavenumbers_cm-1": "445 663", "it_and_its_neighbours_Å": "N 0.00 0.00 -0.82; Ti 0.28 -1.76 -1.38; Al 0.07 1.36 0.53; Al 0.40 0.85 -2.57; Al -1.63 -0.57 0.29; N 4.41 2.09 0.52; N -1.02 -2.39 0.12; N 0.14 4.53 0.55"}, "minima_on_its_two_sides_in_rev-vdW-DF2": {"outer": {"is": "shallow", "depth_Å": 0.21, "eV_against_the_top_on_the_structures_mesh": -0.36}, "inner": {"is": "shallow", "depth_Å": 1.11, "eV_against_the_top_on_the_structures_mesh": -0.3}}}}, "doubts": ["Some of these results are doubtful; see the notes after them."], "notes_on_the_results": {"doubts": ["The top before the deep state may be too high, as another route couldn't be settled in DFT. Its proposed saddle didn't converge."]}, "run_times": ["rev-vdW-DF2 single points on a crystal at several volumes in VASP (4 atoms): 546 s on 16 vCPUs (AMD EPYC).", "RPBE single points on a crystal at several volumes in VASP (4 atoms): 60 s on 16 vCPUs (AMD EPYC).", "BEEF-vdW single points on a crystal at several volumes in VASP (4 atoms): 553 s on 16 vCPUs (AMD EPYC).", "r²SCAN+rVV10 single points on a crystal at several volumes in VASP (4 atoms): 242 s on 16 vCPUs (AMD EPYC).", "a search with the learned potential PET-MAD, 11 runs (54 to 58 atoms): 15 to 3,308 s each on 16 vCPUs (AMD EPYC, Intel Xeon).", "rev-vdW-DF2 relaxation of a slab in VASP, with the learned potential PET-MAD choosing the steps, 24 runs (54 to 58 atoms): 274 to 1,004 s each on 16 vCPUs (AMD EPYC, Intel Xeon).", "rev-vdW-DF2 single point on a slab in VASP, with Bader's charges by critic2, 8 runs (54 to 58 atoms): 395 to 1,061 s each on 16 vCPUs (AMD EPYC, Intel Xeon).", "RPBE, BEEF-vdW and r²SCAN+rVV10 single points on a slab in VASP, 6 runs (54 to 58 atoms): 1,490 to 3,302 s each on 16 vCPUs (AMD EPYC, Intel Xeon).", "rev-vdW-DF2 test for spin in VASP (54 atoms): 953 s on 16 vCPUs (AMD EPYC).", "rev-vdW-DF2 test for spin, force constants of a guest, and single point without it in VASP, 5 runs (58 atoms): 1,295 to 2,727 s each on 16 vCPUs (AMD EPYC, Intel Xeon).", "rev-vdW-DF2 search for a saddle in VASP, with the learned potential PET-MAD choosing the steps, 11 runs (58 atoms): 539 to 2,328 s each on 16 vCPUs (AMD EPYC, Intel Xeon).", "rev-vdW-DF2 relaxations from a saddle's two sides in VASP, with the learned potential PET-MAD choosing the steps, 2 runs (58 atoms): 1,358 to 2,215 s each on 16 vCPUs (AMD EPYC, Intel Xeon).", "rev-vdW-DF2 relaxation of a molecule, and its single points in four functionals, in VASP, 2 runs (2 to 4 atoms): 132 to 197 s each on 16 vCPUs (AMD EPYC, Intel Xeon)."]}